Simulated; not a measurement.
{"series": "Guests put into the same voids of amorphous Ta₃₉Al₁₄N₄₇, in which only the guest changes", "guest": "Mg", "host": "amorphous Ta₃₉Al₁₄N₄₇", "what": "One extra Mg atom, put in turn into each cell's roomiest void and the roomiest that lies 4.5 Å or more from that, and the lowest way that was found out of the place in which it comes to rest. That can be the site of a host atom, which it has pushed away. These are single hops, often uphill or with neighbours moving too, and not a path across the film.", "method": "Plane-wave PAW DFT in our DFT code, in neutral cells at the host's own lattice, with a Gaussian smearing of 0.1 eV and no vibrational terms. r²SCAN relaxed the atoms to about 0.025 eV/Å, and ran climbing-image elastic bands to 0.06, at the one k-point (¼, ¼, ¼) and without the program's default test that a top has only one unstable direction. Its energies are single points with a search for lower electronic states, on a shifted 2×2×2 mesh, with a smooth cutoff centred on 510 eV, and are extrapolated to no smearing. PBEsol and RPBE have the same structures, scaled to the host's volume in that functional, with no relaxation or search of their own, so a very low barrier can come out negative. They start from r²SCAN's state, or for a foreign guest from V to Ni afresh, with a moment on it.", "search": "The learned potential PET-MAD-S 1.6 let the guest fall, up to six times, to any lower state that it found within 2 Å or behind a barrier under 0.3 eV. It then pulled it in up to 16 directions until it rested in a well 2 Å or more away, and relaxed up to six of those paths. r²SCAN ran up to four of the lowest. From r²SCAN's start, another learned potential then made bands to up to 32 points around the guest, and r²SCAN ran up to three of the lowest. Where r²SCAN met a lower start, both searches proposed again from there, for up to six rounds in all. r²SCAN's lowest band from the last start that moves the guest 1.8 Å or more is given, with any that ends in a well preferred. In 1 of the voids a like guest's result pointed to a much lower path or site, so its path, or its whole structure with this guest in its place, was tried too, with more rounds from any lower start. ", "definitions": "The solution energy is the cell's with the guest, less the host's and that of an atom of the guest's element. Where the host relaxed to a lower state once the guest was taken out, that state is the reference (host_settled_by_eV). The barrier is the path's top over its start, and the top over the element is the sum of those two. Any settling of the glass along the path counts in its top and end. An element's reference is its crystal, relaxed in each functional: hexagonal close-packed Mg. A rate is (kT/h) exp(−barrier/kT), with that prefactor assumed, for a guest that is already at the start. It ignores the hop back, and so is no rate of diffusion. Neighbours lie within 0.45 Å of the sum of the two covalent radii. Charges and volumes are Bader's, and are null where the program warned of unstable basins at or beside the guest, and for Be, whose charges proved erratic. Moments are Hirshfeld's, and in a host that is otherwise no magnet a small one on the cell alone may be an artefact. atoms_near lists those within 3.6 Å of the guest, by their x, y and z from it in Å. band is at the one k-point, and gives each image's distance of the guest from its start in Å, and its energy in eV. Of the other bands, an unfinished one was usually stopped as too high, so its top is no saddle, and one to no well ends under 0.05 eV below its top. band's_warnings are the program's own codes. estimated_change_at_a_relaxed_volume_eV comes from the pressures and the bulk modulus, and isn't included in any value.", "lab_check": "This missed its check. It rests on three loose measurements of Cu's activation energy, with a mark of 25% on average. The last probably includes the energy of solution, and our mean top over the element is 58% under it. We found no value that we could use for amorphous Ta–N, Ta–Si–N, Ti–Si–N, W–N or a carbide. In 32 scored cases in metallic glasses the same barrier was on average 53% off, and too low in all. So these single hops' barriers and rates shouldn't be taken for those of long-range diffusion. No solution energy was checked.", "known_errors": "Sites differ, so in nitrides and carbides a case's mean solution energy has a standard error of about 0.24 eV (34% of its typical size), and its mean barrier one of 0.23 eV (18%). In other hosts those are 0.16 eV (26%) and 0.18 eV (16%). A missed path leaves a barrier too high, and a missed site leaves a solution energy too high and usually its barrier too low. A settling of the glass that no run exposed counts as binding, and leaves a solution energy too low. The later rounds of the search lowered the first round's top by over 0.1 eV in 161 of 791 voids. In 5% of hops the motion across the top is chiefly the host's, so the barrier of the guest's own step may differ. In 15 cases, a search twice as hard from another seed moved 90 solution energies by a mean of 0.24 eV (31% of their mean size): 22 down and 14 up by over 0.1 eV, and at worst by 2.0. It moved 88 barriers by a mean of 0.29 eV (22% of their mean size): 22 down and 24 up by over 0.1 eV, and at worst by 2.5. It moved those 15 cases' mean barriers by a mean of 0.16 eV (12% of their mean size). Going from the one k-point to the mesh moved 1309 barriers of voids and vacancies by a mean of 0.05 eV (5% of their mean size), and a 3×3×3 mesh then moved 16 voids' barriers by a mean of 0.02 eV (1% of their mean size). VASP's r²SCAN, on the same structures, differed from 23 barriers by a mean of 0.005 eV (0.5% of their mean size). The test of a top's order left 13 voids' barriers unchanged, 12 of them in metallic glasses. Three more, in trial cells of nitrides, gave no comparison, as the repeat found a lower start. No larger cell was tried.", "the_host": {"cells": "3 periodic cells with no surface, chosen from four or five for a low energy and no strong Bragg peak, though so small a cell can be partly ordered or demixed. Learned potentials quenched them from the melt (NEP89, under 1 GPa, at about 500 and 600 K/ps; PET-MAD-S 1.6 at about 200 K/ps), with springs to keep hot anions from pairing. The learned PET-MAD-S 1.6 annealed each briefly and kept whichever of 430 or more local disturbances, swaps of unlike atoms among them, lowered it, and r²SCAN relaxed it to about zero stress. Such a glass can still settle further, and a deposited film can be more porous, less pure or crystalline.", "atoms_in_a_cell": {"Al": 16, "N": 52, "Ta": 44}, "in_r²SCAN_without_spin": {"density_g_cm3": 11.05, "one_cell's_rough_bulk_modulus_GPa": 220, "states_at_the_Fermi_level_per_eV_and_atom": 0.23}}, "over_the_voids": {"solution_energy_eV": {"count": 6, "mean": {"PBEsol": 0.57, "RPBE": 0.92}, "r²SCAN's_range": [1.22], "r²SCAN's_standard_error": 0.17, "methods'_agreement_beyond_0.05_eV": {"on_each_member's_sign": {"agree": 5, "disagree": 0, "too_close_to_tell": 1}, "on_each_pair's_order": {"agree": 14, "disagree": 1}}}, "barrier_eV": {"count": 6, "mean": {"r²SCAN": 1.24, "PBEsol": 1.13, "RPBE": 1.07}, "r²SCAN's_standard_error": 0.23, "methods'_agreement_beyond_0.05_eV": {"on_each_member's_sign": {"agree": 6, "disagree": 0}, "on_each_pair's_order": {"agree": 12, "disagree": 3}}}, "top_over_the_element_eV": {"count": 6, "mean": {"r²SCAN": 2.01, "PBEsol": 1.7, "RPBE": 1.99}, "r²SCAN's_range": [1.57], "r²SCAN's_standard_error": 0.15, "methods'_agreement_beyond_0.05_eV": {"on_each_member's_sign": {"agree": 6, "disagree": 0}, "on_each_pair's_order": {"agree": 10, "disagree": 2, "too_close_to_tell": 3}}}}, "voids": [{"cell": 1, "solution_energy_eV": {"r²SCAN": 1.22, "PBEsol": 1.37, "RPBE": 1.34}, "barrier_eV": {"r²SCAN": 0.75}, "top_over_the_element_eV": {"r²SCAN": 1.96, "PBEsol": 1.97, "RPBE": 1.94}, "end_over_start_eV": {"r²SCAN": 0.55, "PBEsol": 0.43, "RPBE": 0.43}, "log10_of_the_hop's_rate_per_s": {"100 °C": {"r²SCAN": 2.8, "PBEsol": 4.8, "RPBE": 4.8, "spread": 2.0}, "400 °C": {"r²SCAN": 7.6, "PBEsol": 8.7, "RPBE": 8.7, "spread": 1.1}}, "in_r²SCAN": {"start's_distance_from_the_void_Å": 0.4, "at_the_start": {"neighbours": {"Al": {"count": 3, "shortest_Å": 2.55, "mean_Å": 2.65}, "N": {"count": 5, "shortest_Å": 2.01, "mean_Å": 2.17}, "Ta": {"count": 4, "shortest_Å": 2.99, "mean_Å": 3.09}}, "charge_e": 1.7, "volume_Å³": 4.7, "moment_μB": 0.0}, "host_atoms_displaced_over_1_Å_at_the_start": {"Ta": 1}, "rise_in_the_cell's_pressure_on_insertion_GPa": 2.42, "estimated_change_at_a_relaxed_volume_eV": {"solution_energy": -0.1, "barrier": -0.04}, "at_the_top": {"neighbours": {"Al": {"count": 3, "shortest_Å": 2.66, "mean_Å": 2.73}, "N": {"count": 4, "shortest_Å": 1.94, "mean_Å": 2.14}, "Ta": {"count": 3, "shortest_Å": 2.51, "mean_Å": 3.09}}, "charge_e": 1.67, "volume_Å³": 5.0, "moment_μB": 0.0}, "moving_most_across_the_top": "the guest", "at_the_end": {"neighbours": {"Al": {"count": 4, "shortest_Å": 2.48, "mean_Å": 2.79}, "N": {"count": 4, "shortest_Å": 1.96, "mean_Å": 2.09}, "Ta": {"count": 2, "shortest_Å": 2.61, "mean_Å": 2.74}}, "charge_e": 1.67, "volume_Å³": 4.8, "moment_μB": 0.0}, "jump_Å": 2.44, "neighbours_left_behind": 8, "other_atoms_that_moved_over_1_Å": [], "band": [[0.0, 0.0], [0.4, 0.18], [0.9, 0.49], [1.4, 0.6], [1.9, 0.7], [2.2, 0.59], [2.4, 0.5]], "other_bands'_tops_eV": ["0.70", "0.70", "1.35", "2.51 (unfinished)"], "moved_with_spin": false, "rise_in_the_cell's_pressure_from_start_to_top_GPa": 0.38}}, {"cell": 1, "solution_energy_eV": {"r²SCAN": 1.11, "PBEsol": 0.93, "RPBE": 1.24}, "barrier_eV": {"r²SCAN": 0.84, "PBEsol": 0.7, "RPBE": 0.74}, "top_over_the_element_eV": {"r²SCAN": 1.95, "PBEsol": 1.62, "RPBE": 1.98}, "end_over_start_eV": {"r²SCAN": -0.25, "PBEsol": -0.33, "RPBE": -0.35}, "log10_of_the_hop's_rate_per_s": {"100 °C": {"r²SCAN": 1.6, "PBEsol": 3.4, "RPBE": 2.9, "spread": 1.8}, "400 °C": {"r²SCAN": 6.9, "PBEsol": 7.9, "RPBE": 7.6, "spread": 1.0}}, "in_r²SCAN": {"start's_distance_from_the_void_Å": 0.2, "at_the_start": {"neighbours": {"Al": {"count": 3, "shortest_Å": 2.63, "mean_Å": 2.65}, "N": {"count": 4, "shortest_Å": 1.96, "mean_Å": 2.07}, "Ta": {"count": 4, "shortest_Å": 2.66, "mean_Å": 2.94}}, "charge_e": 1.68, "volume_Å³": 4.6, "moment_μB": 0.0}, "host_atoms_displaced_over_1_Å_at_the_start": {}, "rise_in_the_cell's_pressure_on_insertion_GPa": 1.42, "estimated_change_at_a_relaxed_volume_eV": {"solution_energy": -0.03, "barrier": 0.01}, "at_the_top": {"neighbours": {"Al": {"count": 4, "shortest_Å": 2.41, "mean_Å": 2.65}, "N": {"count": 3, "shortest_Å": 1.98, "mean_Å": 2.0}, "Ta": {"count": 3, "shortest_Å": 2.7, "mean_Å": 3.21}}, "charge_e": 1.68, "volume_Å³": 4.9, "moment_μB": 0.0}, "moving_most_across_the_top": "the guest", "at_the_end": {"neighbours": {"Al": {"count": 5, "shortest_Å": 2.54, "mean_Å": 2.72}, "N": {"count": 6, "shortest_Å": 2.11, "mean_Å": 2.2}, "Ta": {"count": 2, "shortest_Å": 3.01, "mean_Å": 3.21}}, "charge_e": 1.71, "volume_Å³": 4.6, "moment_μB": 0.0}, "jump_Å": 2.08, "neighbours_left_behind": 5, "other_atoms_that_moved_over_1_Å": ["Ta 1.1"], "band": [[0.0, 0.0], [1.0, 0.87], [1.8, 0.19], [1.8, -0.09], [1.8, -0.37], [1.8, 0.16], [1.8, -0.17], [1.8, -0.14], [1.9, -0.1], [2.0, -0.25], [2.1, -0.29]], "band's_warnings": ["neb_end_point"], "other_bands'_tops_eV": ["2.01", "2.12", "2.16", "2.34 (unfinished)", "2.37 (unfinished)", "2.41 (unfinished)"], "moved_with_spin": false, "rise_in_the_cell's_pressure_from_start_to_top_GPa": -0.24}}, {"cell": 2, "solution_energy_eV": {"PBEsol": -0.02, "RPBE": 0.29}, "barrier_eV": {"r²SCAN": 1.6, "PBEsol": 1.22, "RPBE": 1.32}, "top_over_the_element_eV": {"r²SCAN": 1.68, "PBEsol": 1.2, "RPBE": 1.61}, "end_over_start_eV": {"r²SCAN": 1.43, "PBEsol": 1.1, "RPBE": 1.12}, "log10_of_the_hop's_rate_per_s": {"100 °C": {"r²SCAN": -8.7, "PBEsol": -3.7, "RPBE": -4.9, "spread": 5.0}, "400 °C": {"r²SCAN": 1.2, "PBEsol": 4.0, "RPBE": 3.3, "spread": 2.8}}, "in_r²SCAN": {"start's_distance_from_the_void_Å": 0.8, "at_the_start": {"neighbours": {"Al": {"count": 1, "shortest_Å": 2.63, "mean_Å": 2.63}, "N": {"count": 4, "shortest_Å": 2.08, "mean_Å": 2.17}, "Ta": {"count": 6, "shortest_Å": 2.88, "mean_Å": 3.1}}, "charge_e": 1.7, "volume_Å³": 5.0, "moment_μB": 0.0, "cell's_moment_μB": 0.6}, "host_atoms_displaced_over_1_Å_at_the_start": {"N": 1}, "rise_in_the_cell's_pressure_on_insertion_GPa": 0.8, "estimated_change_at_a_relaxed_volume_eV": {"solution_energy": 0.0, "barrier": 0.0}, "at_the_top": {"neighbours": {"N": {"count": 4, "shortest_Å": 2.1, "mean_Å": 2.31}, "Ta": {"count": 7, "shortest_Å": 2.84, "mean_Å": 3.17}}, "charge_e": 1.69, "volume_Å³": 5.6, "moment_μB": 0.0}, "moving_most_across_the_top": "Ta, 2.8 Å from the guest", "at_the_end": {"neighbours": {"Al": {"count": 1, "shortest_Å": 2.59, "mean_Å": 2.59}, "N": {"count": 2, "shortest_Å": 1.99, "mean_Å": 2.11}, "Ta": {"count": 8, "shortest_Å": 2.72, "mean_Å": 3.11}}, "charge_e": 1.59, "volume_Å³": 6.2, "moment_μB": 0.0}, "jump_Å": 2.69, "neighbours_left_behind": 7, "other_atoms_that_moved_over_1_Å": ["N 2.5", "Ta 1.9"], "band": [[0.0, 0.0], [0.4, 0.42], [0.6, 0.54], [0.9, 1.54], [1.1, 1.38], [1.3, 1.0], [1.4, 1.28], [1.8, 1.42], [2.7, 1.39]], "band's_warnings": ["neb_end_point"], "other_bands'_tops_eV": ["1.66", "3.61 (unfinished)", "4.31 (unfinished)", "4.77 (unfinished)"], "moved_with_spin": false, "rise_in_the_cell's_pressure_from_start_to_top_GPa": 0.17}}, {"cell": 2, "solution_energy_eV": {"r²SCAN": 0.9, "PBEsol": 0.54, "RPBE": 1.05}, "barrier_eV": {"PBEsol": 0.9, "RPBE": 0.66}, "top_over_the_element_eV": {"r²SCAN": 1.57, "PBEsol": 1.44}, "end_over_start_eV": {"r²SCAN": -0.09, "PBEsol": 0.1, "RPBE": -0.12}, "log10_of_the_hop's_rate_per_s": {"100 °C": {"r²SCAN": 3.9, "PBEsol": 0.8, "RPBE": 4.0, "spread": 3.2}, "400 °C": {"r²SCAN": 8.2, "PBEsol": 6.4, "RPBE": 8.2, "spread": 1.8}}, "host_settled_by_eV": {"r²SCAN": 0.1}, "in_r²SCAN": {"start's_distance_from_the_void_Å": 0.3, "at_the_start": {"neighbours": {"Al": {"count": 2, "shortest_Å": 2.68, "mean_Å": 2.71}, "N": {"count": 5, "shortest_Å": 2.13, "mean_Å": 2.25}, "Ta": {"count": 6, "shortest_Å": 2.75, "mean_Å": 3.15}}, "charge_e": 1.69, "volume_Å³": 5.1, "moment_μB": 0.0}, "host_atoms_displaced_over_1_Å_at_the_start": {"Al": 1}, "rise_in_the_cell's_pressure_on_insertion_GPa": 0.41, "estimated_change_at_a_relaxed_volume_eV": {"solution_energy": 0.02, "barrier": 0.01}, "at_the_top": {"neighbours": {"Al": {"count": 2, "shortest_Å": 2.52, "mean_Å": 2.58}, "N": {"count": 3, "shortest_Å": 2.16, "mean_Å": 2.2}, "Ta": {"count": 3, "shortest_Å": 2.69, "mean_Å": 3.05}}, "charge_e": 1.7, "volume_Å³": 5.5, "moment_μB": 0.0}, "moving_most_across_the_top": "the guest", "at_the_end": {"neighbours": {"Al": {"count": 3, "shortest_Å": 2.48, "mean_Å": 2.77}, "N": {"count": 5, "shortest_Å": 2.09, "mean_Å": 2.31}, "Ta": {"count": 6, "shortest_Å": 2.75, "mean_Å": 3.02}}, "charge_e": 1.68, "volume_Å³": 5.0, "moment_μB": 0.0}, "jump_Å": 2.53, "neighbours_left_behind": 7, "other_atoms_that_moved_over_1_Å": ["Al 1.1"], "band": [[0.0, 0.0], [0.2, 0.11], [1.1, 0.63], [2.0, 0.02], [2.5, -0.32], [2.5, -0.33], [2.6, -0.09], [2.5, -0.07]], "band's_warnings": ["neb_end_point"], "other_bands'_tops_eV": ["0.63", "0.63", "2.13", "0.89 (unfinished)", "0.97 (unfinished)"], "moved_with_spin": false, "rise_in_the_cell's_pressure_from_start_to_top_GPa": 0.68}}, {"cell": 3, "barrier_eV": {"PBEsol": 1.61}, "end_over_start_eV": {"PBEsol": 1.45, "RPBE": 1.39}, "log10_of_the_hop's_rate_per_s": {"100 °C": {"r²SCAN": -12.7, "PBEsol": -8.8, "RPBE": -7.0, "spread": 5.7}, "400 °C": {"r²SCAN": -1.0, "PBEsol": 1.1, "RPBE": 2.1, "spread": 3.1}}, "in_r²SCAN": {"start's_distance_from_the_void_Å": 0.8, "at_the_start": {"neighbours": {"Al": {"count": 1, "shortest_Å": 2.77, "mean_Å": 2.77}, "N": {"count": 4, "shortest_Å": 2.05, "mean_Å": 2.17}, "Ta": {"count": 9, "shortest_Å": 2.9, "mean_Å": 3.18}}, "charge_e": 1.7, "volume_Å³": 5.2, "moment_μB": 0.0}, "host_atoms_displaced_over_1_Å_at_the_start": {"Al": 1}, "rise_in_the_cell's_pressure_on_insertion_GPa": 0.82, "estimated_change_at_a_relaxed_volume_eV": {"solution_energy": -0.01, "barrier": -0.02}, "at_the_top": {"neighbours": {"Al": {"count": 2, "shortest_Å": 2.49, "mean_Å": 2.6}, "N": {"count": 5, "shortest_Å": 2.07, "mean_Å": 2.17}, "Ta": {"count": 4, "shortest_Å": 2.8, "mean_Å": 2.98}}, "charge_e": 1.69, "volume_Å³": 4.9, "moment_μB": 0.0}, "moving_most_across_the_top": "N, 2.3 Å from the guest", "at_the_end": {"neighbours": {"Al": {"count": 2, "shortest_Å": 2.63, "mean_Å": 2.74}, "N": {"count": 5, "shortest_Å": 2.12, "mean_Å": 2.27}, "Ta": {"count": 5, "shortest_Å": 2.74, "mean_Å": 3.12}}, "charge_e": 1.69, "volume_Å³": 5.2, "moment_μB": 0.0}, "jump_Å": 2.06, "neighbours_left_behind": 6, "other_atoms_that_moved_over_1_Å": ["Al 1.4", "Al 1.1"], "band": [[0.0, 0.0], [0.6, 0.09], [0.5, 0.67], [1.2, 1.07], [1.6, 1.86], [1.9, 1.73], [2.1, 1.58]], "other_bands'_tops_eV": ["2.31", "2.39 (unfinished)", "2.54 (unfinished)", "2.74 (unfinished)", "3.05 (unfinished)"], "moved_with_spin": false, "rise_in_the_cell's_pressure_from_start_to_top_GPa": 0.45}}, {"cell": 3, "log10_of_the_hop's_rate_per_s": {"100 °C": {"r²SCAN": -10.4, "PBEsol": -10.9, "RPBE": -9.5, "spread": 1.4}, "400 °C": {"r²SCAN": 0.2, "PBEsol": 0.0, "RPBE": 0.7, "spread": 0.7}}, "in_r²SCAN": {"start's_distance_from_the_void_Å": 0.4, "at_the_start": {"neighbours": {"Al": {"count": 2, "shortest_Å": 2.7, "mean_Å": 2.82}, "N": {"count": 3, "shortest_Å": 2.08, "mean_Å": 2.17}, "Ta": {"count": 7, "shortest_Å": 2.95, "mean_Å": 3.14}}, "charge_e": 1.68, "volume_Å³": 5.5, "moment_μB": 0.0}, "host_atoms_displaced_over_1_Å_at_the_start": {}, "rise_in_the_cell's_pressure_on_insertion_GPa": -0.09, "estimated_change_at_a_relaxed_volume_eV": {"solution_energy": 0.0, "barrier": -0.01}, "at_the_top": {"neighbours": {"Al": {"count": 2, "shortest_Å": 2.72, "mean_Å": 2.75}, "N": {"count": 3, "shortest_Å": 2.05, "mean_Å": 2.15}, "Ta": {"count": 6, "shortest_Å": 2.89, "mean_Å": 3.12}}, "charge_e": null, "moment_μB": 0.0}, "moving_most_across_the_top": "Al, 5.9 Å from the guest", "at_the_end": {"neighbours": {"Al": {"count": 2, "shortest_Å": 2.69, "mean_Å": 2.79}, "N": {"count": 3, "shortest_Å": 2.02, "mean_Å": 2.17}, "Ta": {"count": 5, "shortest_Å": 2.84, "mean_Å": 2.97}}, "charge_e": null, "moment_μB": 0.1, "cell's_moment_μB": 0.8}, "jump_Å": 2.71, "neighbours_left_behind": 10, "other_atoms_that_moved_over_1_Å": ["Al 2.6", "Al 1.9"], "band": [[0.0, 0.0], [0.7, 0.12], [1.2, 0.42], [1.4, 0.56], [1.4, 0.76], [1.6, 0.72], [1.7, 1.39], [1.6, 1.38], [1.7, 1.85], [2.3, 1.77], [2.7, 1.66]], "other_bands'_tops_eV": ["2.94 (unfinished)", "3.39 (unfinished)", "3.54 (unfinished)", "3.61 (unfinished)", "3.97 (unfinished)"], "moved_with_spin": false, "rise_in_the_cell's_pressure_from_start_to_top_GPa": 0.98}}], "run_times": ["a search for paths on the learned potential PET-MAD-S 1.6 (113 atoms): 1,793 s on 16 vCPUs (Intel Xeon).", "r²SCAN relaxations and elastic bands in our DFT code, for a guest in a void, 18 runs (113 atoms): 38 to 147 s each on one H100.", "searches for saddles and their ends with a learned potential, and not DFT, 7 runs (113 atoms): 55 to 123 s each on one shared H100.", "a search for paths on the learned potential PET-MAD-S 1.6, 4 runs (113 atoms): 1,702 to 3,231 s each on 4 vCPUs (AMD EPYC).", "searches for lower electronic states, and single points in r²SCAN, PBEsol and RPBE, in our DFT code, 7 runs (112 to 113 atoms): 44 to 149 s each on one H100.", "r²SCAN relaxation of an element's crystal in our DFT code (2 atoms): 7 s on 8 vCPUs (AMD EPYC).", "PBEsol relaxation of an element's crystal in our DFT code (2 atoms): 6 s on 8 vCPUs (AMD EPYC).", "RPBE relaxation of an element's crystal in our DFT code (2 atoms): 7 s on 8 vCPUs (AMD EPYC).", "searches for lower electronic states, and single points in r²SCAN, PBEsol and RPBE, in our DFT code, 3 runs (112 atoms): 40 to 44 s each on one H200."]}